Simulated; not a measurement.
{"series": "Crystals in Im-3 with 12 P and 4 X in the primitive cell: Hall coefficients", "what_changes": "the element X, and at times its site or the structure's type", "about": "These values are gathered from the members' own records, and the series may have further members that aren't given here. A pair of members is compared in the methods that have both. The methods disagree on it if two put it in opposite orders, each by more than any stated margin, and it's otherwise too close to tell if one is within that margin. Signs are counted likewise. A percentage is null where the mean size is within the margin. Agreement between methods doesn't show that they're right.", "quantities": [{"quantity": "the mean weak-field Hall coefficient at 295 K, for equal mean free paths, in 1e-10 m³/C", "methods_and_checks": ["Plane-wave PAW DFT, on perfect crystals at zero pressure, some of which may really be disordered, or stable only at another pressure or temperature. The main method is r²SCAN. Every method takes the main one's 0 K lattice. The transport is semiclassical, and the scattering isn't calculated: all states are assumed to have equal paths. The mean is a third of the Hall tensor's trace, and is negative for electrons. Our Hall coefficients missed their lab check, which was fixed beforehand for equal paths. In 15 nonmagnetic compounds at room temperature, two of them silicides and none an aluminide, the main method's differed from the measured ones by a median 59%, with one sign wrong, and 5 of 14 elements' signs were wrong too. For equal times the compounds' differed by 57%, with no sign wrong. With the phonons' own scattering they differed by 39%, with no sign wrong, in the 14 that gave a value. Most of the measurements are of films or were read off figures, and three doubtful ones were left out. Other studies of three of our worst misses, which we looked for only afterwards, differ from those used by up to tenfold and lie nearer to ours, so these figures may overstate our errors up to twofold."], "members": [{"member": "NiP3 (Im-3)", "note": "In HSE06 the program warned of a possible lower state, with a gap or unpaired spins, though true metals can get that warning too. None was searched for. In r²SCAN its bands' parts of the mean Hall coefficient for equal paths nearly cancel, so unequal scattering could change even its sign.", "r²SCAN": 1.83, "PBEsol": 0.851, "LAK": 3.0, "HSE06": 4.16}, {"member": "RhP3 (Im-3)", "note": "In r²SCAN, PBEsol, LAK, HSE06 and r²SCAN with spin–orbit coupling its Fermi surface is small, so a slight shift of its bands or slight doping could change these values greatly. The mean Hall coefficient's sign depends on the scattering: r²SCAN's for equal paths is the opposite of that for equal times, and so may be wrong. In r²SCAN its bands' parts of the mean Hall coefficient for equal paths nearly cancel, so unequal scattering could change even its sign. In LAK the Hall tensor's terms change sharply with energy, which our row of energies may not resolve, so at 295 K it may be 10% off or more.", "r²SCAN": -69.6, "PBEsol": -54.2, "LAK": -43.7, "HSE06": 330.0, "r²SCAN with spin–orbit coupling": -72.0}, {"member": "PdP3 (Im-3)", "note": "In HSE06 the program warned of a possible lower state, with a gap or unpaired spins, though true metals can get that warning too. None was searched for.", "r²SCAN": 4.31, "PBEsol": 3.83, "LAK": 5.18, "HSE06": 5.13, "r²SCAN with spin–orbit coupling": 4.22}], "agreement": {"margin": 0.05, "all methods": {"on_each_member's_sign": {"agree": 2, "disagree": 1}, "on_each_pair's_order": {"agree": 1, "disagree": 2}}, "PBEsol against r²SCAN": {"on_each_member's_sign": {"agree": 3, "disagree": 0}, "on_each_pair's_order": {"agree": 3, "disagree": 0}, "mean_difference": 4.65, "mean_absolute_difference_as_percent_of_the_mean_size": 22.3, "mean_absolute_difference_in_changes_between_members_as_percent_of_their_mean_size": 22.2}, "LAK against r²SCAN": {"on_each_member's_sign": {"agree": 3, "disagree": 0}, "on_each_pair's_order": {"agree": 3, "disagree": 0}, "mean_difference": 9.31, "mean_absolute_difference_as_percent_of_the_mean_size": 36.9, "mean_absolute_difference_in_changes_between_members_as_percent_of_their_mean_size": 33.9}, "HSE06 against r²SCAN": {"on_each_member's_sign": {"agree": 2, "disagree": 1}, "on_each_pair's_order": {"agree": 1, "disagree": 2}, "mean_difference": 134.0, "mean_absolute_difference_as_percent_of_the_mean_size": 531.8, "mean_absolute_difference_in_changes_between_members_as_percent_of_their_mean_size": 539.5}, "r²SCAN with spin–orbit coupling against r²SCAN": {"on_each_member's_sign": {"agree": 2, "disagree": 0}, "on_each_pair's_order": {"agree": 1, "disagree": 0}, "mean_difference": -1.25, "mean_absolute_difference_as_percent_of_the_mean_size": 3.4, "mean_absolute_difference_in_changes_between_members_as_percent_of_their_mean_size": 3.1}}}, {"quantity": "the mean weak-field Hall coefficient at 295 K, for equal relaxation times, in 1e-10 m³/C", "methods_and_checks": ["Plane-wave PAW DFT, on perfect crystals at zero pressure, some of which may really be disordered, or stable only at another pressure or temperature. The main method is r²SCAN. Every method takes the main one's 0 K lattice. The transport is semiclassical, and the scattering isn't calculated: all states are assumed to have equal times. The mean is a third of the Hall tensor's trace, and is negative for electrons. Our Hall coefficients missed their lab check, which was fixed beforehand for equal paths. In 15 nonmagnetic compounds at room temperature, two of them silicides and none an aluminide, the main method's differed from the measured ones by a median 59%, with one sign wrong, and 5 of 14 elements' signs were wrong too. For equal times the compounds' differed by 57%, with no sign wrong. With the phonons' own scattering they differed by 39%, with no sign wrong, in the 14 that gave a value. Most of the measurements are of films or were read off figures, and three doubtful ones were left out. Other studies of three of our worst misses, which we looked for only afterwards, differ from those used by up to tenfold and lie nearer to ours, so these figures may overstate our errors up to twofold."], "members": [{"member": "NiP3 (Im-3)", "note": "In HSE06 the program warned of a possible lower state, with a gap or unpaired spins, though true metals can get that warning too. None was searched for. In r²SCAN its bands' parts of the mean Hall coefficient for equal paths nearly cancel, so unequal scattering could change even its sign.", "r²SCAN": 1.75, "PBEsol": 0.808, "LAK": 3.03, "HSE06": 3.86}, {"member": "RhP3 (Im-3)", "note": "In r²SCAN, PBEsol, LAK, HSE06 and r²SCAN with spin–orbit coupling its Fermi surface is small, so a slight shift of its bands or slight doping could change these values greatly. The mean Hall coefficient's sign depends on the scattering: r²SCAN's for equal paths is the opposite of that for equal times, and so may be wrong. In r²SCAN its bands' parts of the mean Hall coefficient for equal paths nearly cancel, so unequal scattering could change even its sign. In LAK the Hall tensor's terms change sharply with energy, which our row of energies may not resolve, so at 295 K it may be 10% off or more.", "r²SCAN": 382.0, "PBEsol": 199.0, "LAK": 813.0, "HSE06": 2390.0, "r²SCAN with spin–orbit coupling": 390.0}, {"member": "PdP3 (Im-3)", "note": "In HSE06 the program warned of a possible lower state, with a gap or unpaired spins, though true metals can get that warning too. None was searched for.", "r²SCAN": 4.57, "PBEsol": 4.14, "LAK": 5.48, "HSE06": 4.83, "r²SCAN with spin–orbit coupling": 5.17}], "agreement": {"margin": 0.05, "all methods": {"on_each_member's_sign": {"agree": 3, "disagree": 0}, "on_each_pair's_order": {"agree": 3, "disagree": 0}}, "PBEsol against r²SCAN": {"on_each_member's_sign": {"agree": 3, "disagree": 0}, "on_each_pair's_order": {"agree": 3, "disagree": 0}, "mean_difference": -61.5, "mean_absolute_difference_as_percent_of_the_mean_size": 47.5, "mean_absolute_difference_in_changes_between_members_as_percent_of_their_mean_size": 48.0}, "LAK against r²SCAN": {"on_each_member's_sign": {"agree": 3, "disagree": 0}, "on_each_pair's_order": {"agree": 3, "disagree": 0}, "mean_difference": 144.0, "mean_absolute_difference_as_percent_of_the_mean_size": 111.6, "mean_absolute_difference_in_changes_between_members_as_percent_of_their_mean_size": 113.1}, "HSE06 against r²SCAN": {"on_each_member's_sign": {"agree": 3, "disagree": 0}, "on_each_pair's_order": {"agree": 3, "disagree": 0}, "mean_difference": 670.0, "mean_absolute_difference_as_percent_of_the_mean_size": 517.7, "mean_absolute_difference_in_changes_between_members_as_percent_of_their_mean_size": 528.0}, "r²SCAN with spin–orbit coupling against r²SCAN": {"on_each_member's_sign": {"agree": 2, "disagree": 0}, "on_each_pair's_order": {"agree": 1, "disagree": 0}, "mean_difference": 4.3, "mean_absolute_difference_as_percent_of_the_mean_size": 2.2, "mean_absolute_difference_in_changes_between_members_as_percent_of_their_mean_size": 2.0}}}, {"quantity": "the transverse magnetoresistance at 295 K, in 10 T and for a path of 10 nm, in %", "methods_and_checks": ["Plane-wave PAW DFT, on perfect crystals at zero pressure, some of which may really be disordered, or stable only at another pressure or temperature. The main method is r²SCAN. Every method takes the main one's 0 K lattice. The transport is semiclassical, and the scattering isn't calculated: all states are assumed to have equal paths. It's a mean over three axes at right angles, and has no lab check."], "members": [{"member": "NiP3 (Im-3)", "note": "In HSE06 the program warned of a possible lower state, with a gap or unpaired spins, though true metals can get that warning too. None was searched for.", "r²SCAN": 3.3, "PBEsol": 3.3, "LAK": 3.3, "HSE06": 3.4}, {"member": "RhP3 (Im-3)", "note": "In r²SCAN, PBEsol, LAK, HSE06 and r²SCAN with spin–orbit coupling its Fermi surface is small, so a slight shift of its bands or slight doping could change these values greatly.", "r²SCAN": 2.5, "PBEsol": 2.7, "LAK": 2.9, "HSE06": 3.9, "r²SCAN with spin–orbit coupling": 2.5}, {"member": "PdP3 (Im-3)", "note": "In HSE06 the program warned of a possible lower state, with a gap or unpaired spins, though true metals can get that warning too. None was searched for.", "r²SCAN": 3.5, "PBEsol": 3.8, "LAK": 3.3, "HSE06": 3.6, "r²SCAN with spin–orbit coupling": 3.3}], "agreement": {"margin": 0.01, "all methods": {"on_each_member's_sign": {"agree": 3, "disagree": 0}, "on_each_pair's_order": {"agree": 0, "disagree": 2, "too_close_to_tell": 1}}, "PBEsol against r²SCAN": {"on_each_member's_sign": {"agree": 3, "disagree": 0}, "on_each_pair's_order": {"agree": 3, "disagree": 0}, "mean_difference": 0.167, "mean_absolute_difference_as_percent_of_the_mean_size": 5.4, "mean_absolute_difference_in_changes_between_members_as_percent_of_their_mean_size": 30.0}, "LAK against r²SCAN": {"on_each_member's_sign": {"agree": 3, "disagree": 0}, "on_each_pair's_order": {"agree": 2, "disagree": 0, "too_close_to_tell": 1}, "mean_difference": 0.0667, "mean_absolute_difference_as_percent_of_the_mean_size": 6.5, "mean_absolute_difference_in_changes_between_members_as_percent_of_their_mean_size": 60.0}, "HSE06 against r²SCAN": {"on_each_member's_sign": {"agree": 3, "disagree": 0}, "on_each_pair's_order": {"agree": 1, "disagree": 2}, "mean_difference": 0.533, "mean_absolute_difference_as_percent_of_the_mean_size": 17.2, "mean_absolute_difference_in_changes_between_members_as_percent_of_their_mean_size": 130.0}, "r²SCAN with spin–orbit coupling against r²SCAN": {"on_each_member's_sign": {"agree": 2, "disagree": 0}, "on_each_pair's_order": {"agree": 1, "disagree": 0}, "mean_difference": -0.1, "mean_absolute_difference_as_percent_of_the_mean_size": 3.3, "mean_absolute_difference_in_changes_between_members_as_percent_of_their_mean_size": 20.0}}}]}